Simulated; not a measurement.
{"formula": "C8H10CdK2N2", "space_group": "C2/c", "property": "refractive index and optical absorption", "method": {"name": "r²SCAN+rVV10 by independent particles, moved to HSE06's gap, without excitons, local fields, phonons or spin–orbit coupling", "program": "dft", "known_error": "In our tests on 54 crystals with direct gaps over 1.2 eV, it missed the refractive index measured below the gap by 3% on average, while Abbe numbers were about a quarter too high, and absorption near the edge was often only half the measured."}, "notes": ["The onsets share the error of HSE06's gap. In our tests on 19 crystals other than halides to which it gave over 6 eV, HSE06 missed the measured gap, mostly an edge of absorption, by 0.65 eV on average, and was usually too narrow.", "The remaining notes are on the crystal's structure and ground state.", "The gap in r²SCAN+rVV10 is typically 20 to 30% too narrow, by our tests."], "caution": "The crystal's structure or ground state is in some doubt; see the notes after the results.", "structure": {"cell": {"a": 14.864, "b": 12.372, "c": 7.214, "beta": 111.24}, "sites": [["K", "4c", 0.25, 0.25, 0], ["K", "4e", 0, 0.1158, 0.25], ["Cd", "4e", 0, 0.8198, 0.25], ["C", "8f", 0.0851, 0.2726, 0.6036], ["C", "8f", 0.1069, 0.0805, 0.9813], ["C", "8f", 0.137, 0.3076, 0.5188], ["C", "8f", 0.1671, 0.0255, 0.1066], ["N", "8f", 0.117, 0.4185, 0.0348], ["H", "8f", 0.0577, 0.387, 0.0539], ["H", "8f", 0.1002, 0.4173, 0.8848], ["H", "8f", 0.1187, 0.4982, 0.0711], ["H", "8f", 0.1819, 0.3382, 0.4436], ["H", "8f", 0.2186, 0.0229, 0.7182]], "relaxed_in": "r²SCAN+rVV10", "starting_structure": "a measured one from the Crystallography Open Database"}, "values": {"refractive_index_at_long_wavelengths": 1.62, "electronic_permittivity": 2.63, "refractive_index_at_589_nm": 1.65, "refractive_index_at_589_nm_by_polarisation": {"along b": 1.61, "at 32° from c": 1.65, "at 11° from a": 1.68}, "birefringence_at_long_wavelengths": 0.056, "birefringence_at_589_nm": 0.061, "abbe_number": 36, "onset_of_direct_absorption_at_1_per_μm_eV": 6.38, "onset_above_band_gap_eV": 0.22, "onset_of_direct_absorption_at_10_per_μm_eV": 6.51, "direct_absorption_at_589_nm_per_μm": 0, "efficiency_of_an_ideal_solar_cell_0.5_μm_thick_by_direct_absorption_percent": 0.0}, "ground_state": {"method": "r²SCAN+rVV10", "program": "dft", "energy_above_hull_meV_per_atom": 421, "magnetic_order": "none"}, "notes_on_the_results": {"notes": ["Every transition is moved up by 0.95 eV, which makes the least direct gap 6.18 eV, as in HSE06. That is also its band gap, to within 0.02 eV.", "The transition across r²SCAN+rVV10's least direct gap, at Γ, is weak: its Kane energy 2|p|²/m is 0.03 eV, as a mean over polarisations. The first transition at that point whose mean Kane energy is 1 eV or more lies 0.60 eV higher.", "Some polarisation reaches 1 per μm at 6.34 eV, and at 6.43 eV all of them do, a spread of 0.10 eV. The first polarisation lies along b and the last at 27° from c, 90° apart.", "Up to 13 eV, the mean ε₂, smoothed, has peaks of 4.8 at 7.3 eV and 1.7 at 10.3 eV.", "The remaining notes are on the crystal's structure and ground state.", "Its volume ends 7% smaller than in the measured structure from which it began."]}, "run_times": {"this_property": ["HSE06 single point with band energies (46 atoms, 12 k-points, bands at 4 k-points): 44 s on 16 vCPUs (AMD EPYC).", "r²SCAN+rVV10 single point with independent-particle optics, 2 runs (46 atoms, 30 k-points): 26 s (1 k-point for the optics, 85 empty bands) and 7.5 min (134 empty bands) on 16 vCPUs (AMD EPYC).", "Together these used 2.3 vCPU-hours."]}}